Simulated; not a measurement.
{"material": "amorphous SiO₂/largely crystalline HfO₂ with an oxide layer of 75% Dy and 25% La", "family": "dipole layers between amorphous silica and largely crystalline hafnia", "design": {"dopant": "La", "codopant": "Dy", "share": 75}, "added_cations_1e14_per_cm2": {"Dy": 5.44, "La": 1.81}, "method": "Learned potentials made this structure. NEP89 quenched the two films, and PET-MAD relaxed them, and then, with every mass set to 25 u, melted the middle of the stack at 5000 K, held it at 3200 K for 4.5 ps, cooled it to 1400 K in 9 ps and then to 100 K, and relaxed it. r²SCAN in our DFT code at 500 eV (PAW, Γ point, dipole correction) then relaxed it for up to 12 steps, towards 0.12 eV/Å. Atoms tagged 0 stayed where the potentials put them, and those tagged 2 moved as one body. The undoped stacks' and crystalline oxides' values were calculated beforehand in our DFT code, with the same PAW files. A threshold shift is the vacuum step of a blank, which is the same stack with a layer of HfO₂, less this stack's. The learned potential is poor for open 4f shells, so it melted Y in place of Dy, and only the DFT relaxation tells the two apart. There Dy is trivalent, with its 4f electrons held in the core, so their levels are left out of the gap.", "check_against_measurements": "This method missed its check: for six elements, differences between mean shifts were 0.32 V off, where 0.25 was allowed and predicting no change gives 0.44. That supports a large change's direction, and not its size. The other quantities are unchecked. Measured with Dy alone, in other stacks: about −0.25 V from a 1 nm cap, of which an unknown share reached the interface (Van Elshocht et al., Journal of Vacuum Science and Technology B 27, 209, 2009).", "limits": "There is no silicon channel, gate metal or fixed charge, and the layer was put at the interface by hand. The potentials have no explicit long-range electrostatics. PET-MAD's energies favour large dipoles more than r²SCAN's do, so it probably exaggerates differences between layers. The slab's free faces can set its gap. The melt's height is fixed by an assumed volume for each oxide, which the added thickness mostly repeats.", "note": "This is one small glass. Its step scatters from glass to glass by 0.6 to 1.2 V, depending on the layer, so only the mean of many is a prediction. A state's shares are as our DFT code divides it among the atoms, and another division would give other shares.", "caution": "Some of these results are doubtful; see the notes after them.", "zero_of_the_shifts": "The blank only adds HfO₂ to HfO₂, which should shift nothing, yet its vacuum step lies 0.26 ± 0.05 V from that of the stack with no layer, for an unknown cause. So the zero of these shifts is unsure by about that much, and those from the blank were mostly more negative than the measured ones.", "threshold_shift_of_all_cells_V": {"mean": -0.403, "standard_error": 0.076, "cells": 128, "mean_from_the_stack_with_no_layer": -0.138}, "r2SCAN": {"vacuum_step_hafnia_less_silica_eV": -0.981, "slab_gap_eV": 4.38, "highest_filled_state_shares": {"O": 0.94, "Si": 0.01, "Hf": 0.03, "Dy": 0.01, "La": 0.01}, "lowest_empty_state_shares": {"O": 0.4, "Si": 0.0, "Hf": 0.57, "Dy": 0.0, "La": 0.03}, "threshold_shift_V": -0.285, "largest_force_left_eV_per_angstrom": 0.643, "dopants": {"Dy": {"effective_coordination_number": 5.34, "oxygen_bond_angstrom": 2.275, "share_of_its_oxygens_on_Si": 0.67, "share_of_its_oxygens_on_Hf": 0.46}, "La": {"effective_coordination_number": 5.07, "oxygen_bond_angstrom": 2.49, "share_of_its_oxygens_on_Si": 0.23, "share_of_its_oxygens_on_Hf": 0.77}}, "Si_O_Si_bridges": 38, "oxygens_on_one_Si": 20, "O_O_bonds": 0}, "structure_from_the_learned_potentials": {"cell_angstrom": [10.5, 10.5, 29.0], "elements": "O O Si O O O O O O Si Si O Si Si Si O O O Si O O O Si O O O Si Si O O Si O O O Si O Si O O Si O O O O O Si O Si O Si Si O O Si Si Si O O O O O Si O O O O Si Si O O O O Hf O O Hf Hf O O Hf O O O Hf O O O O O O O O O Hf O O O Hf Hf O O Hf O Hf O O Hf O Hf O Hf O O O Hf O Hf Hf O O O O O Hf Hf O Hf Hf Hf Hf O O O O O O Hf O O O O Hf O O O O O Dy O Dy Dy Dy O O O La La Dy O O O Dy O O", "tags": "01111011100000101111101111100001011011100010001001100011011011101101010121122121111122211211222211222111122221212111122222112112111111221122222211111111111111111111", "positions_angstrom": [[4.499, 5.243, 7.973], [1.855, 2.45, 9.744], [8.763, 4.192, 13.813], [4.953, 6.365, 15.97], [2.323, 0.38, 11.43], [5.368, 9.921, 7.802], [5.782, 8.692, 16.814], [8.663, 0.187, 9.874], [0.045, 6.382, 10.157], [0.792, 3.009, 8.623], [7.914, 2.068, 6.349], [8.447, 5.785, 8.482], [2.76, 0.124, 5.608], [0.438, 2.083, 5.838], [9.013, 6.712, 9.688], [2.792, 8.955, 5.195], [5.944, 5.548, 12.424], [9.093, 8.248, 9.155], [1.085, 8.014, 15.607], [7.893, 6.644, 10.879], [9.75, 9.076, 11.633], [0.823, 3.657, 5.454], [6.316, 6.67, 11.305], [6.122, 0.877, 9.862], [7.191, 0.055, 12.173], [7.973, 2.346, 11.089], [1.727, 1.964, 11.323], [3.788, 9.513, 7.996], [1.086, 4.467, 7.904], [6.609, 2.054, 5.344], [2.963, 7.455, 6.026], [5.345, 6.552, 10.008], [4.731, 3.863, 5.718], [7.417, 3.238, 14.067], [4.209, 5.443, 9.557], [4.02, 1.155, 5.19], [1.545, 6.558, 10.834], [1.597, 5.819, 12.229], [5.862, 8.04, 12.094], [8.201, 5.135, 7.025], [9.337, 1.757, 5.596], [6.716, 5.608, 6.456], [0.12, 1.928, 11.667], [8.079, 3.522, 7.053], [2.84, 0.066, 7.228], [6.01, 0.874, 8.218], [4.41, 4.094, 10.377], [5.057, 2.26, 5.876], [9.622, 5.495, 6.255], [9.479, 2.976, 11.116], [7.514, 0.837, 10.777], [3.342, 8.028, 7.503], [1.396, 0.926, 5.148], [5.08, 5.308, 6.443], [2.003, 9.61, 10.406], [5.46, 7.114, 17.273], [7.493, 1.018, 7.539], [0.67, 9.892, 9.55], [1.932, 8.172, 11.12], [1.676, 6.366, 6.043], [2.705, 6.064, 9.793], [7.231, 9.303, 16.385], [9.948, 3.287, 9.574], [4.261, 6.503, 5.645], [3.445, 9.627, 9.595], [8.968, 0.879, 14.241], [0.707, 5.04, 6.392], [9.67, 9.442, 10.087], [0.707, 1.94, 7.42], [2.458, 2.873, 12.415], [5.08, 1.998, 7.489], [2.475, 0.754, 15.148], [9.088, 4.717, 22.313], [0.375, 7.843, 17.106], [7.753, 10.346, 17.57], [3.836, 2.13, 23.418], [7.336, 2.131, 23.42], [8.169, 4.074, 17.031], [5.585, 6.08, 23.793], [1.915, 3.595, 18.104], [2.141, 10.028, 20.117], [5.709, 5.175, 20.178], [7.549, 8.396, 19.441], [6.891, 1.302, 14.124], [0.332, 8.854, 22.037], [9.089, 3.275, 23.842], [3.836, 8.853, 22.034], [7.798, 2.388, 19.314], [0.047, 2.317, 18.376], [3.84, 6.131, 21.835], [3.501, 10.194, 17.868], [5.426, 1.696, 18.69], [7.33, 8.852, 22.035], [9.081, 9.966, 22.32], [7.334, 6.133, 21.835], [9.082, 0.831, 23.792], [1.996, 4.795, 20.191], [9.27, 8.762, 18.36], [5.584, 9.97, 22.323], [7.34, 3.603, 22.027], [2.085, 3.273, 23.836], [0.549, 0.812, 19.652], [5.26, 1.511, 12.921], [9.098, 3.65, 18.654], [8.408, 8.182, 16.433], [0.336, 6.134, 21.833], [5.589, 4.719, 22.311], [5.585, 0.834, 23.799], [0.333, 7.376, 23.423], [9.15, 10.433, 20.003], [3.834, 7.377, 23.423], [6.664, 6.145, 17.804], [9.08, 8.521, 23.847], [9.018, 4.965, 20.221], [0.402, 6.25, 19.677], [2.213, 6.934, 19.014], [7.38, 6.457, 19.679], [0.334, 2.13, 23.417], [2.084, 6.078, 23.789], [3.838, 3.602, 22.025], [2.084, 0.831, 23.79], [0.332, 0.882, 21.834], [4.563, 7.33, 18.599], [7.175, 0.532, 19.498], [7.331, 7.377, 23.424], [0.326, 4.894, 18.067], [3.826, 5.763, 19.643], [2.084, 9.965, 22.318], [3.953, 10.276, 15.724], [1.979, 8.778, 18.26], [4.295, 9.192, 14.045], [3.816, 4.361, 18.181], [5.525, 10.138, 20.245], [2.548, 8.539, 16.189], [3.842, 0.882, 21.836], [2.084, 8.52, 23.846], [3.923, 0.72, 19.553], [1.837, 3.235, 16.233], [7.332, 0.883, 21.836], [0.336, 3.603, 22.023], [5.581, 8.524, 23.852], [2.088, 4.717, 22.311], [9.085, 6.08, 23.791], [5.587, 3.277, 23.838], [9.116, 6.656, 18.546], [0.941, 6.484, 15.088], [9.276, 4.155, 12.218], [4.776, 6.809, 13.899], [5.554, 1.335, 15.728], [4.842, 10.01, 12.119], [8.979, 9.319, 13.564], [4.661, 3.632, 12.412], [2.328, 2.009, 19.371], [3.773, 4.91, 13.929], [0.454, 10.23, 17.955], [5.831, 3.4, 17.15], [0.378, 1.405, 15.558], [1.646, 4.6, 13.966], [8.473, 5.687, 14.36], [0.313, 9.138, 14.754], [0.25, 8.244, 19.619], [9.398, 5.969, 16.286], [7.071, 9.766, 14.855], [10.092, 3.665, 14.649]]}, "structure_after_r2SCAN": {"cell_angstrom": [10.5, 10.5, 29.0], "elements": "O O Si O O O O O O Si Si O Si Si Si O O O Si O O O Si O O O Si Si O O Si O O O Si O Si O O Si O O O O O Si O Si O Si Si O O Si Si Si O O O O O Si O O O O Si Si O O O O Hf O O Hf Hf O O Hf O O O Hf O O O O O O O O O Hf O O O Hf Hf O O Hf O Hf O O Hf O Hf O Hf O O O Hf O Hf Hf O O O O O Hf Hf O Hf Hf Hf Hf O O O O O O Hf O O O O Hf O O O O O Dy O Dy Dy Dy O O O La La Dy O O O Dy O O", "tags": "01111011100000101111101111100001011011100010001001100011011011101101010121122121111122211211222211222111122221212111122222112112111111221122222211111111111111111111", "positions_angstrom": [[4.499, 5.243, 7.973], [1.864, 2.477, 9.728], [8.663, 4.395, 13.619], [4.708, 6.773, 15.59], [2.295, 0.429, 11.392], [5.368, 9.921, 7.802], [5.729, 8.966, 16.574], [8.685, 0.163, 9.731], [0.063, 6.32, 10.346], [0.792, 3.009, 8.623], [7.914, 2.068, 6.349], [8.447, 5.785, 8.482], [2.76, 0.124, 5.608], [0.438, 2.083, 5.838], [9.058, 6.669, 9.72], [2.792, 8.955, 5.195], [5.752, 5.619, 12.318], [9.207, 8.172, 9.103], [1.07, 8.136, 15.265], [7.872, 6.653, 10.857], [9.739, 9.085, 11.548], [0.823, 3.657, 5.454], [6.28, 6.719, 11.239], [6.128, 0.877, 9.84], [7.24, -0.002, 12.033], [8.002, 2.302, 11.052], [1.728, 2.002, 11.296], [3.788, 9.513, 7.996], [1.086, 4.467, 7.904], [6.609, 2.054, 5.344], [2.963, 7.455, 6.026], [5.338, 6.618, 9.915], [4.731, 3.863, 5.718], [7.331, 3.412, 13.838], [4.17, 5.523, 9.517], [4.02, 1.155, 5.19], [1.645, 6.622, 10.831], [2.146, 5.967, 12.24], [5.821, 8.088, 11.994], [8.201, 5.135, 7.025], [9.337, 1.757, 5.596], [6.716, 5.608, 6.456], [0.12, 1.966, 11.639], [8.079, 3.522, 7.053], [2.84, 0.066, 7.228], [6.01, 0.874, 8.218], [4.28, 4.177, 10.344], [5.057, 2.26, 5.876], [9.622, 5.495, 6.255], [9.478, 2.985, 11.056], [7.562, 0.801, 10.674], [3.342, 8.028, 7.503], [1.396, 0.926, 5.148], [5.08, 5.308, 6.443], [1.99, 9.669, 10.374], [5.297, 7.406, 16.922], [7.493, 1.018, 7.539], [0.69, 9.916, 9.469], [1.932, 8.248, 11.104], [1.676, 6.366, 6.043], [2.679, 6.201, 9.641], [7.165, 9.496, 16.051], [9.929, 3.279, 9.522], [4.261, 6.503, 5.645], [3.461, 9.664, 9.598], [8.913, 0.923, 14.053], [0.707, 5.04, 6.392], [9.701, 9.428, 10.005], [0.707, 1.94, 7.42], [2.413, 2.93, 12.388], [5.08, 1.998, 7.489], [2.407, 0.88, 14.795], [9.01, 4.854, 21.86], [0.31, 7.953, 16.722], [7.763, 10.54, 17.176], [3.758, 2.268, 22.965], [7.258, 2.268, 22.967], [7.866, 4.195, 16.757], [5.507, 6.217, 23.34], [1.829, 3.721, 17.749], [2.069, 10.184, 19.674], [5.613, 5.349, 19.734], [7.459, 8.505, 19.0], [6.894, 1.422, 13.824], [0.254, 8.991, 21.584], [9.011, 3.412, 23.389], [3.758, 8.99, 21.58], [8.08, 2.401, 19.234], [-0.006, 2.42, 17.876], [3.762, 6.268, 21.381], [3.443, 10.41, 17.456], [5.481, 1.936, 18.279], [7.252, 8.989, 21.582], [9.003, 10.103, 21.867], [7.256, 6.27, 21.381], [9.004, 0.968, 23.339], [1.912, 4.925, 19.744], [9.209, 8.891, 17.971], [5.506, 10.107, 21.87], [7.262, 3.74, 21.573], [2.007, 3.41, 23.383], [0.459, 0.958, 19.224], [5.312, 1.565, 12.552], [8.996, 3.736, 18.229], [8.361, 8.4, 15.96], [0.258, 6.271, 21.38], [5.511, 4.856, 21.858], [5.507, 0.972, 23.346], [0.255, 7.514, 22.97], [9.113, 10.457, 19.584], [3.756, 7.514, 22.97], [6.469, 6.382, 17.365], [9.002, 8.658, 23.394], [8.943, 5.101, 19.763], [0.302, 6.365, 19.23], [2.097, 6.997, 18.516], [7.299, 6.569, 19.219], [0.256, 2.267, 22.963], [2.006, 6.215, 23.336], [3.76, 3.739, 21.571], [2.006, 0.968, 23.336], [0.254, 1.02, 21.38], [4.383, 7.596, 18.242], [7.12, 0.713, 19.091], [7.253, 7.514, 22.971], [0.202, 4.985, 17.626], [3.737, 5.917, 19.208], [2.006, 10.102, 21.864], [3.904, 10.439, 15.348], [1.961, 8.908, 17.911], [4.128, 9.295, 13.708], [3.709, 4.541, 17.74], [5.445, 10.307, 19.798], [2.508, 8.694, 15.851], [3.764, 1.02, 21.382], [2.006, 8.657, 23.392], [3.929, 0.963, 19.088], [1.823, 3.302, 15.884], [7.254, 1.02, 21.383], [0.258, 3.74, 21.569], [5.503, 8.661, 23.398], [2.01, 4.854, 21.858], [9.007, 6.217, 23.338], [5.509, 3.414, 23.384], [9.023, 6.795, 18.076], [0.976, 6.595, 14.756], [9.276, 4.226, 12.069], [4.297, 6.88, 13.534], [5.44, 1.565, 15.302], [4.866, 10.055, 11.843], [8.844, 9.288, 13.446], [4.611, 3.648, 12.339], [2.247, 2.166, 19.001], [3.873, 4.683, 14.133], [0.408, 10.343, 17.532], [5.498, 3.791, 16.323], [0.316, 1.376, 15.353], [1.692, 4.559, 13.943], [8.341, 5.922, 14.028], [0.298, 9.27, 14.43], [0.205, 8.344, 19.201], [9.407, 6.093, 15.906], [6.865, 9.94, 14.544], [9.953, 4.001, 14.575]]}, "notes_on_the_results": {"known_limit": "Where our DFT code holds a lanthanide's 4f shell in the core, it uses pslibrary's PAW files with an added f projector. That projector was set by agreement with VASP, so a repeat in VASP isn't wholly independent. "}, "run_times": ["melt and quench of 2 cells with the learned potential PET-MAD, 64 runs (164 atoms): 2,496 to 7,906 s each on 4 vCPUs (AMD EPYC, Intel Xeon).", "r²SCAN relaxation in our DFT code, 128 runs (164 atoms): 144 to 1,318 s each on 16 vCPUs (AMD EPYC, Intel Xeon).", "HSE06 single point in our DFT code, 4 runs (164 atoms): 440 to 667 s each on 16 vCPUs (AMD EPYC)."]}